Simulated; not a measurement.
{"subject": "A step of wet etching: the Si–Si bond of Si(SiH₃)F₂–SiH₃, attacked in water by H₂F₃⁻, with 3 further water molecules", "context": "The cluster is a free molecule that stands for one site of silicon, with no lattice to hold it. The etchant is met in concentrated HF. Clusters and etchants are crossed systematically, so this needn't be a workable etch, and one step's rate isn't a film's etch rate.", "cluster_smiles": "F[Si:1](F)([SiH3])[SiH3:2]", "etchant_smiles": "[F-:3].F.F", "numbered_atoms": "1 is the centre, 2 leaves it, and 3 or an atom like it attacks. Protons on N, O, S and halogens are free to move, so the names are of the starting forms.", "total_charge": -1, "method": {"search": "A learned potential (OrbMol-v2), with a correction for the solvent that we fitted to DFT, searched at random for the complexes, intermediates and saddles, with protons passing directly or by way of the other molecules. It kept only paths on which the named etchant breaks the named bond, though a water may bind the centre too, and which leave the cluster's other bonds whole. So an attack by another of the molecules, on another bond or on a capping group may be faster. Most of that search ran on a quicker network that we taught to copy the potential, which then refined the lowest. All structures are closed shells, so no path by way of radicals, or of the solid's own electrons and holes, was searched.", "structures_and_vibrations": "B3LYP-D4 in PySCF, in a C-PCM continuum of water with SMD's radii (but at least 2 Å for metals), then converged the lowest candidates, followed each saddle downhill to both its ends by relaxations in short steps, and gave the vibrations, by differences of its forces. Its basis is def2-SVP on H to F, and def2-TZVP on heavier atoms without the main groups' f functions, with diffuse functions on N, chalcogens and halogens. Every structure, vibration and energy here is from DFT or beyond. ", "energies": "Final energies are single points by PySCF, in the def2-TZVPD basis with density fitting, in SMD's continuum of water at 25 °C, with SMD18's radii for Br and I and at least 2 Å for each metal. Elements past Kr have def2's scalar-relativistic core potentials, and there is no other relativity, no spin–orbit coupling and no counterpoise correction. The second continuum is C-PCM, with 1.2 times the van der Waals radii (1.32 Å for H, and at least 2.4 Å for metals) and no surface tensions. The values in a vacuum are on the same structures. There most ions with two or more negative charges don't bind their last electrons, which only the basis holds in. CCSD(T) is a composite estimate of its basis limit in a vacuum, with ωB97M-V's solvation energy added: Hartree–Fock in quadruple zeta, MP2's correlation extrapolated from triple and quadruple zeta (both by PySCF), and Psi4's DLPNO-CCSD(T) less its local MP2 in triple zeta, with its normal cut-offs, but for a tight one on pairs and looser ones on triples. The bases are jun-cc-pV(n+d)Z for H, B to F and Al to Cl, cc-pwCVnZ for the d block, and aug-cc-pwCVnZ less its highest diffuse shell for the heavier p block, with core potentials from Cu on. The d block's outer cores and the heavier p block's d shells are correlated, and other cores are frozen. On 14 small reactions of ours, the local approximation was 0.014 eV (0.6% of their mean size) from canonical CCSD(T) on average, and at most 0.04 eV (3%), and bound every complex a little too weakly.", "charges_and_bond_orders": "Charges, Wiberg's bond orders (both in intrinsic atomic orbitals) and frontier levels are ωB97M-V's in SMD. Atoms are numbered by their lines in that point's own structure, and angles are in degrees.", "free_energies": "A free energy adds to each method's energy the zero-point and thermal terms of a rigid rotor and harmonic oscillator, with Grimme's free-rotor entropy for soft modes, at 1 mol/L. Each state is the lowest arrangement that was found for it, with no symmetry number or entropy of conformers, so values are for one bond. Changes of conformer and of hydrogen bonds, the moves of protons away from an intermediate's centre or within the reactants' and products' complexes, and a metal's uptake of water are all taken to be fast.", "barriers_and_rates": "The barrier is the largest rise in free energy along the path, from the separate reactants, their complex, or any intermediate that is reached before that rise's top. B3LYP-D4, with estimated thermal terms, judges which minima off the path are so reached. But where such a minimum seemed deep enough to raise the barrier, and its way in lay within about 30 kJ/mol of that top, ωB97M-V at 25 °C settles it for all methods. Every method's barrier is along the path that is lowest by ωB97M-V, which needn't be its own lowest. Rates are Eyring's, with no tunnelling or recrossing. The continuum is that of pure water at 25 °C at every temperature, which is a rough stand-in for a hot or concentrated bath, and its own entropy is counted in the energy. Bringing molecules together costs a gas's entropy here, so a barrier from the separate reactants probably grows too fast with temperature, by roughly 15 kJ/mol in 100 K, and these rates give no reliable activation energy."}, "known_errors": "These calculations missed their check against measurements, in every method. On 31 measured rates of molecules in water, ωB97M-V's barriers are 13 kJ/mol (17%) off on average, which is over a hundredfold in rate. It orders 49 of 53 clearly different pairs of molecules' rates rightly, but its differences are about as far off as the measured ones are large. Against 19 etch rates of Si, Ge and their compounds, each taken as one site's barrier, it's 27 kJ/mol (30%) off, and orders only 16 of 21 clear pairs rightly, so it doesn't predict selectivities. Its 22 activation energies are 30 kJ/mol (51%) too low on average. No molecule tested an oxidation, fluoride's attack on Si, or any bond of Si or Ge but Si–O, and nothing tested HfO₂, ZrO₂, a low-k film or any III–V compound but AlN. For Si–Si and Si–H bonds, ωB97M-V's barriers are 4 kJ/mol (5%) off on average against five etch rates of silicon, in baths with no oxidant. In our own tests, three new searches in place of the one, with an earlier and less thorough way of following them up, moved 102 barriers by 4 kJ/mol (6%) on average, 13 of them by over 10, and by at most 26. Converging and vibrating the structures again in a triple-zeta basis on every atom moved 21 smaller cases' barriers by 1.2 kJ/mol (1.4%) on average, and by at most 4. The forces leave out the grid's response. Adding it, on a finer grid, moved 34 structures' free energies by 0.3 kJ/mol on average (0.4% of a typical barrier), and by at most 3.", "separate_reactants": {"about": "The zero of every level is the cluster alone at 1 mol/L, and the etchant together with its waters at 1 mol/L, each in the continuum.", "cluster": {"centre": "Si2", "centre's_charge": 1.17, "centre's_neighbours": [{"atoms": "Si2–Si5", "group": "SiH₃, which leaves", "length_ang": 2.356, "bond_order": 0.94, "charge": 0.35}, {"atoms": "Si2–F1", "group": "F", "length_ang": 1.63, "bond_order": 0.62, "charge": -0.58, "hydrogen_bonds_accepted": 0, "angle_from_the_leaving_atom": 108}, {"atoms": "Si2–F3", "group": "F", "length_ang": 1.63, "bond_order": 0.62, "charge": -0.58, "hydrogen_bonds_accepted": 0, "angle_from_the_leaving_atom": 108}, {"atoms": "Si2–Si4", "group": "SiH₃", "length_ang": 2.356, "bond_order": 0.94, "charge": 0.35, "angle_from_the_leaving_atom": 120}], "highest_filled_eV": -9.652, "lowest_empty_eV": 0.825}, "etchant_with_its_waters": {"molecules": "HF₂⁻ + HF + 3 H₂O", "highest_filled_eV": -11.493}}, "mechanism": "associative: the centre takes a new group, and the bond breaks afterwards", "lowest_path_found": [{"point": "the reactants' complex", "molecules": "Si₃H₆F₂ + HF₂⁻ + HF + 3 H₂O", "free_energy_at_25_C_kJ_per_mol": {"ωB97M-V": 13.3, "PBE0-D3(BJ)": 22.5, "r²SCAN-D4": 15.6, "LC-ωPBE-D3(BJ)": 20.3, "CCSD(T)": 20.0, "ωB97M-V in C-PCM": 19.5}, "energy_without_thermal_terms_by_ωB97M-V_kJ_per_mol": -45.5, "centre": "Si2", "centre's_charge": 1.17, "centre's_neighbours": [{"atoms": "Si2–Si5", "group": "SiH₃, which leaves", "length_ang": 2.347, "bond_order": 0.94, "charge": 0.35}, {"atoms": "Si2–F1", "group": "F", "length_ang": 1.633, "bond_order": 0.61, "charge": -0.59, "hydrogen_bonds_accepted": 0, "angle_from_the_leaving_atom": 111}, {"atoms": "Si2–F3", "group": "F", "length_ang": 1.654, "bond_order": 0.57, "charge": -0.61, "hydrogen_bonds_accepted": 0, "angle_from_the_leaving_atom": 104}, {"atoms": "Si2–Si4", "group": "SiH₃", "length_ang": 2.345, "bond_order": 0.94, "charge": 0.36, "angle_from_the_leaving_atom": 123}]}, {"point": "held point 1", "what": "No lower saddle was found for this part, in which Si2–F7 forms and H19 moves from F7 to O10. In its place this is the structure relaxed with Si2–F7 held apart, from which DFT falls to the bonded side when it's let go.", "force_left_on_that_bond_eV_per_ang": 0.04, "free_energy_at_25_C_kJ_per_mol": {"ωB97M-V": 29.2, "PBE0-D3(BJ)": 32.9, "r²SCAN-D4": 27.5, "LC-ωPBE-D3(BJ)": 33.5, "CCSD(T)": 35.4, "ωB97M-V in C-PCM": 35.0}, "energy_without_thermal_terms_by_ωB97M-V_kJ_per_mol": -29.1, "centre": "Si2", "centre's_charge": 1.16, "centre's_neighbours": [{"atoms": "Si2–Si5", "group": "SiH₃, which leaves", "length_ang": 2.355, "bond_order": 0.94, "charge": 0.37}, {"atoms": "Si2–F1", "group": "F", "length_ang": 1.633, "bond_order": 0.62, "charge": -0.59, "hydrogen_bonds_accepted": 0, "angle_from_the_leaving_atom": 107}, {"atoms": "Si2–F3", "group": "F", "length_ang": 1.642, "bond_order": 0.6, "charge": -0.58, "hydrogen_bonds_accepted": 1, "angle_from_the_leaving_atom": 107}, {"atoms": "Si2–Si4", "group": "SiH₃", "length_ang": 2.356, "bond_order": 0.94, "charge": 0.36, "angle_from_the_leaving_atom": 124}, {"atoms": "Si2–F7", "group": "FH", "length_ang": 3.279, "bond_order": 0, "charge": -0.59, "hydrogen_bonds_accepted": 0, "angle_from_the_leaving_atom": 63}], "other_imaginary_modes_counted_as_real_per_cm": ["16i"]}, {"point": "intermediate 1", "what": "an adduct", "molecules": "Si₃H₆F₃⁻ + 2 HF + 3 H₂O", "free_energy_at_25_C_kJ_per_mol": {"ωB97M-V": -4.9, "PBE0-D3(BJ)": 1.3, "r²SCAN-D4": -7.4, "LC-ωPBE-D3(BJ)": 2.4, "CCSD(T)": 5.2, "ωB97M-V in C-PCM": 3.8}, "energy_without_thermal_terms_by_ωB97M-V_kJ_per_mol": -65.8, "centre": "Si2", "centre's_charge": 1.21, "centre's_neighbours": [{"atoms": "Si2–Si5", "group": "SiH₃, which leaves", "length_ang": 2.355, "bond_order": 0.92, "charge": 0.3}, {"atoms": "Si2–F1", "group": "F", "length_ang": 1.738, "bond_order": 0.46, "charge": -0.66, "hydrogen_bonds_accepted": 0, "angle_from_the_leaving_atom": 90}, {"atoms": "Si2–F3", "group": "F", "length_ang": 1.676, "bond_order": 0.56, "charge": -0.58, "hydrogen_bonds_accepted": 1, "angle_from_the_leaving_atom": 117}, {"atoms": "Si2–Si4", "group": "SiH₃", "length_ang": 2.354, "bond_order": 0.92, "charge": 0.32, "angle_from_the_leaving_atom": 126}, {"atoms": "Si2–F7", "group": "F", "length_ang": 1.796, "bond_order": 0.41, "charge": -0.63, "hydrogen_bonds_accepted": 1, "angle_from_the_leaving_atom": 92}]}, {"point": "held point 2", "what": "No lower saddle was found for this part, in which Si2–Si5 breaks. In its place this is the structure relaxed with Si2–Si5 held apart, from which DFT falls to the bonded side when it's let go.", "force_left_on_that_bond_eV_per_ang": 0.08, "free_energy_at_25_C_kJ_per_mol": {"ωB97M-V": 60.6, "PBE0-D3(BJ)": 72.1, "r²SCAN-D4": 58.7, "LC-ωPBE-D3(BJ)": 86.4, "CCSD(T)": 70.0, "ωB97M-V in C-PCM": 69.2}, "energy_without_thermal_terms_by_ωB97M-V_kJ_per_mol": 6.7, "centre": "Si2", "centre's_charge": 1.65, "centre's_neighbours": [{"atoms": "Si2–Si5", "group": "SiH₃, which leaves", "length_ang": 3.817, "bond_order": 0.07, "charge": -0.3}, {"atoms": "Si2–F1", "group": "F", "length_ang": 1.606, "bond_order": 0.64, "charge": -0.57, "hydrogen_bonds_accepted": 0, "angle_from_the_leaving_atom": 73}, {"atoms": "Si2–F3", "group": "F", "length_ang": 1.614, "bond_order": 0.63, "charge": -0.58, "hydrogen_bonds_accepted": 0, "angle_from_the_leaving_atom": 171}, {"atoms": "Si2–Si4", "group": "SiH₃", "length_ang": 2.329, "bond_order": 0.94, "charge": 0.34, "angle_from_the_leaving_atom": 66}, {"atoms": "Si2–F7", "group": "F", "length_ang": 1.603, "bond_order": 0.65, "charge": -0.57, "hydrogen_bonds_accepted": 0, "angle_from_the_leaving_atom": 86}]}, {"point": "intermediate 2", "what": "an intermediate with the bond broken and a new group on the centre", "molecules": "Si₂H₃F₃ + HF₂⁻ + SiH₃⁻ + H₃O⁺ + 2 H₂O", "free_energy_at_25_C_kJ_per_mol": {"ωB97M-V": 52.5, "PBE0-D3(BJ)": 69.6, "r²SCAN-D4": 55.4, "LC-ωPBE-D3(BJ)": 81.3, "CCSD(T)": 66.2, "ωB97M-V in C-PCM": 67.5}, "energy_without_thermal_terms_by_ωB97M-V_kJ_per_mol": -7.9, "centre": "Si2", "centre's_charge": 1.65, "centre's_neighbours": [{"atoms": "Si2–Si5", "group": "SiH₃, which leaves", "length_ang": 4.219, "bond_order": 0, "charge": -0.27}, {"atoms": "Si2–F1", "group": "F", "length_ang": 1.612, "bond_order": 0.63, "charge": -0.58, "hydrogen_bonds_accepted": 0, "angle_from_the_leaving_atom": 167}, {"atoms": "Si2–F3", "group": "F", "length_ang": 1.627, "bond_order": 0.6, "charge": -0.6, "hydrogen_bonds_accepted": 0, "angle_from_the_leaving_atom": 88}, {"atoms": "Si2–Si4", "group": "SiH₃", "length_ang": 2.325, "bond_order": 0.93, "charge": 0.36, "angle_from_the_leaving_atom": 70}, {"atoms": "Si2–F6", "group": "F", "length_ang": 1.604, "bond_order": 0.64, "charge": -0.57, "hydrogen_bonds_accepted": 0, "angle_from_the_leaving_atom": 62}]}, {"point": "saddle 1", "what": "Between the two ends of its descents, Si2–F6 forms, H20 moves from O9 to Si5, H23 moves from O10 to O9 and H24 moves from F6 to F8.", "unstable_mode_per_cm": "761i", "that_mode_mostly_changes": ["O10–H23", "O9–H23"], "free_energy_at_25_C_kJ_per_mol": {"ωB97M-V": 55.4, "PBE0-D3(BJ)": 69.6, "r²SCAN-D4": 47.4, "LC-ωPBE-D3(BJ)": 80.9, "CCSD(T)": 73.0, "ωB97M-V in C-PCM": 66.2}, "energy_without_thermal_terms_by_ωB97M-V_kJ_per_mol": 6.5, "centre": "Si2", "centre's_charge": 1.65, "centre's_neighbours": [{"atoms": "Si2–Si5", "group": "SiH₃, which leaves", "length_ang": 4.776, "bond_order": 0, "charge": -0.18}, {"atoms": "Si2–F1", "group": "F", "length_ang": 1.62, "bond_order": 0.61, "charge": -0.59, "hydrogen_bonds_accepted": 0, "angle_from_the_leaving_atom": 61}, {"atoms": "Si2–F3", "group": "F", "length_ang": 1.604, "bond_order": 0.64, "charge": -0.57, "hydrogen_bonds_accepted": 0, "angle_from_the_leaving_atom": 44}, {"atoms": "Si2–Si4", "group": "SiH₃", "length_ang": 2.321, "bond_order": 0.93, "charge": 0.37, "angle_from_the_leaving_atom": 119}, {"atoms": "Si2–F6", "group": "FH", "length_ang": 2.623, "bond_order": 0.09, "charge": -0.61, "hydrogen_bonds_accepted": 0, "angle_from_the_leaving_atom": 118}, {"atoms": "Si2–F7", "group": "F", "length_ang": 1.612, "bond_order": 0.63, "charge": -0.58, "hydrogen_bonds_accepted": 0, "angle_from_the_leaving_atom": 127}], "other_changing_bonds": [{"atoms": "Si5–H20", "length_ang": 2.072, "bond_order": 0.33}, {"atoms": "F6–H24", "length_ang": 1.101, "bond_order": 0.45}, {"atoms": "F8–H24", "length_ang": 1.186, "bond_order": 0.37}, {"atoms": "O9–H20", "length_ang": 1.085, "bond_order": 0.57}, {"atoms": "O9–H23", "length_ang": 1.189, "bond_order": 0.44}, {"atoms": "O10–H23", "length_ang": 1.234, "bond_order": 0.4}]}, {"point": "the products' complex", "molecules": "Si₂H₃F₄⁻ + SiH₄ + HF + 3 H₂O", "free_energy_at_25_C_kJ_per_mol": {"ωB97M-V": -136.8, "PBE0-D3(BJ)": -101.9, "r²SCAN-D4": -127.5, "LC-ωPBE-D3(BJ)": -110.7, "CCSD(T)": -131.0, "ωB97M-V in C-PCM": -125.6}, "energy_without_thermal_terms_by_ωB97M-V_kJ_per_mol": -200.5, "centre": "Si2", "centre's_charge": 1.67, "centre's_neighbours": [{"atoms": "Si2–Si5", "group": "SiH₄, which leaves", "length_ang": 4.187, "bond_order": 0, "charge": 0.58}, {"atoms": "Si2–F1", "group": "F", "length_ang": 1.708, "bond_order": 0.5, "charge": -0.65, "hydrogen_bonds_accepted": 0}, {"atoms": "Si2–F3", "group": "F", "length_ang": 1.651, "bond_order": 0.58, "charge": -0.58, "hydrogen_bonds_accepted": 1}, {"atoms": "Si2–Si4", "group": "SiH₃", "length_ang": 2.344, "bond_order": 0.9, "charge": 0.29}, {"atoms": "Si2–F7", "group": "F", "length_ang": 1.726, "bond_order": 0.48, "charge": -0.62, "hydrogen_bonds_accepted": 1}, {"atoms": "Si2–F8", "group": "F", "length_ang": 1.655, "bond_order": 0.58, "charge": -0.58, "hydrogen_bonds_accepted": 1}]}], "barrier": {"at_25_C_kJ_per_mol": {"ωB97M-V": 65.5, "PBE0-D3(BJ)": 72.1, "r²SCAN-D4": 66.2, "LC-ωPBE-D3(BJ)": 86.4, "CCSD(T)": 73.0, "ωB97M-V in C-PCM": 69.2}, "range_over_the_methods_kJ_per_mol": 20.9, "that_range_as_percent_of_ωB97M-V's_barrier": 32, "by_ωB97M-V_it_runs": "from intermediate 1 to held point 2", "its_parts_by_ωB97M-V_kJ_per_mol": {"energy_in_a_vacuum": 87.7, "the_continuum": -15.1, "zero_point_energy": -7.1, "thermal_enthalpy": 0.6, "minus_T_times_entropy": -0.5}, "the_same_rise_by_the_structures'_B3LYP-D4_kJ_per_mol": 87.2}, "rates": [{"celsius": 25, "barrier_by_ωB97M-V_kJ_per_mol": 65.5, "log10_of_the_rate_per_second_with_1_mol_per_L_of_etchant": {"ωB97M-V": 1.3, "PBE0-D3(BJ)": 0.2, "r²SCAN-D4": 1.2, "LC-ωPBE-D3(BJ)": -2.3, "CCSD(T)": 0.0, "ωB97M-V in C-PCM": 0.7}, "log10_of_the_dilute_rate_constant_from_the_separate_reactants_by_ωB97M-V_L_per_mol_s": 2.2}, {"celsius": 80, "barrier_by_ωB97M-V_kJ_per_mol": 70.4, "log10_of_the_rate_per_second_with_1_mol_per_L_of_etchant": {"ωB97M-V": 2.5, "PBE0-D3(BJ)": 0.8, "r²SCAN-D4": 2.7, "LC-ωPBE-D3(BJ)": -1.4, "CCSD(T)": 0.5, "ωB97M-V in C-PCM": 1.2}}], "another_path": {"mechanism": "associative: the centre takes a new group, and the bond breaks afterwards", "points": ["the reactants' complex", "held point 1", "intermediate 1", {"point": "saddle 2", "what": "Between the two ends of its descents, Si2–F7 forms and H25 moves from F7 to O11.", "unstable_mode_per_cm": "201i", "that_mode_mostly_changes": ["Si2–F7", "F7–H25", "O11–H25"], "free_energy_at_25_C_kJ_per_mol": {"ωB97M-V": 29.8, "PBE0-D3(BJ)": 46.4, "r²SCAN-D4": 24.8, "LC-ωPBE-D3(BJ)": 45.5, "CCSD(T)": 47.3, "ωB97M-V in C-PCM": 41.6}, "energy_without_thermal_terms_by_ωB97M-V_kJ_per_mol": -35.5, "centre": "Si2", "centre's_charge": 1.26, "centre's_neighbours": [{"atoms": "Si2–Si5", "group": "SiH₃, which leaves", "length_ang": 2.378, "bond_order": 0.86, "charge": 0.24}, {"atoms": "Si2–F1", "group": "F", "length_ang": 1.755, "bond_order": 0.45, "charge": -0.62, "hydrogen_bonds_accepted": 1, "angle_from_the_leaving_atom": 96}, {"atoms": "Si2–F3", "group": "F", "length_ang": 1.763, "bond_order": 0.44, "charge": -0.61, "hydrogen_bonds_accepted": 1, "angle_from_the_leaving_atom": 96}, {"atoms": "Si2–Si4", "group": "SiH₃", "length_ang": 2.375, "bond_order": 0.87, "charge": 0.27, "angle_from_the_leaving_atom": 103}, {"atoms": "Si2–F6", "group": "F", "length_ang": 1.689, "bond_order": 0.52, "charge": -0.62, "hydrogen_bonds_accepted": 0, "angle_from_the_leaving_atom": 99}, {"atoms": "Si2–F7", "group": "F", "length_ang": 2.231, "bond_order": 0.19, "charge": -0.59, "hydrogen_bonds_accepted": 1, "angle_from_the_leaving_atom": 179}], "other_changing_bonds": [{"atoms": "F7–H25", "length_ang": 1.187, "bond_order": 0.36}, {"atoms": "O11–H25", "length_ang": 1.163, "bond_order": 0.46}]}, {"point": "intermediate 3", "what": "an adduct", "molecules": "Si₃H₆F₄²⁻ + HF + H₃O⁺ + 2 H₂O", "free_energy_at_25_C_kJ_per_mol": {"ωB97M-V": 22.0, "PBE0-D3(BJ)": 35.2, "r²SCAN-D4": 16.1, "LC-ωPBE-D3(BJ)": 38.3, "CCSD(T)": 40.3, "ωB97M-V in C-PCM": 41.2}, "energy_without_thermal_terms_by_ωB97M-V_kJ_per_mol": -51.3, "centre": "Si2", "centre's_charge": 1.36, "centre's_neighbours": [{"atoms": "Si2–Si5", "group": "SiH₃, which leaves", "length_ang": 2.418, "bond_order": 0.8, "charge": 0.18}, {"atoms": "Si2–F1", "group": "F", "length_ang": 1.768, "bond_order": 0.43, "charge": -0.6, "hydrogen_bonds_accepted": 1, "angle_from_the_leaving_atom": 91}, {"atoms": "Si2–F3", "group": "F", "length_ang": 1.724, "bond_order": 0.47, "charge": -0.66, "hydrogen_bonds_accepted": 0, "angle_from_the_leaving_atom": 95}, {"atoms": "Si2–Si4", "group": "SiH₃", "length_ang": 2.415, "bond_order": 0.81, "charge": 0.19, "angle_from_the_leaving_atom": 93}, {"atoms": "Si2–F6", "group": "F", "length_ang": 1.821, "bond_order": 0.39, "charge": -0.6, "hydrogen_bonds_accepted": 1, "angle_from_the_leaving_atom": 88}, {"atoms": "Si2–F7", "group": "F", "length_ang": 1.76, "bond_order": 0.44, "charge": -0.61, "hydrogen_bonds_accepted": 1, "angle_from_the_leaving_atom": 174}]}, {"point": "saddle 3", "what": "Between the two ends of its descents, Si2–Si5 breaks, H18 moves from F6 to O9, H21 moves from O9 to Si5 and H22 moves from O10 to F6.", "unstable_mode_per_cm": "155i", "that_mode_mostly_changes": ["Si2–Si5", "Si5–H21"], "free_energy_at_25_C_kJ_per_mol": {"ωB97M-V": 64.5, "PBE0-D3(BJ)": 75.8, "r²SCAN-D4": 57.8, "LC-ωPBE-D3(BJ)": 90.1, "CCSD(T)": 86.8, "ωB97M-V in C-PCM": 83.8}, "energy_without_thermal_terms_by_ωB97M-V_kJ_per_mol": -5.7, "centre": "Si2", "centre's_charge": 1.59, "centre's_neighbours": [{"atoms": "Si2–Si5", "group": "SiH₃, which leaves", "length_ang": 3.105, "bond_order": 0.26, "charge": -0.19}, {"atoms": "Si2–F1", "group": "F", "length_ang": 1.704, "bond_order": 0.51, "charge": -0.57, "hydrogen_bonds_accepted": 1, "angle_from_the_leaving_atom": 80}, {"atoms": "Si2–F3", "group": "F", "length_ang": 1.753, "bond_order": 0.45, "charge": -0.62, "hydrogen_bonds_accepted": 1, "angle_from_the_leaving_atom": 98}, {"atoms": "Si2–Si4", "group": "SiH₃", "length_ang": 2.348, "bond_order": 0.89, "charge": 0.27, "angle_from_the_leaving_atom": 80}, {"atoms": "Si2–F7", "group": "F", "length_ang": 1.7, "bond_order": 0.5, "charge": -0.64, "hydrogen_bonds_accepted": 0, "angle_from_the_leaving_atom": 77}, {"atoms": "Si2–F8", "group": "F", "length_ang": 1.666, "bond_order": 0.55, "charge": -0.63, "hydrogen_bonds_accepted": 0, "angle_from_the_leaving_atom": 170}], "other_changing_bonds": [{"atoms": "Si5–H21", "length_ang": 2.389, "bond_order": 0.09}, {"atoms": "F6–H18", "length_ang": 1.12, "bond_order": 0.43}, {"atoms": "O9–H18", "length_ang": 1.234, "bond_order": 0.4}]}, "the products' complex"], "barrier_at_25_C_kJ_per_mol": {"ωB97M-V": 69.4, "PBE0-D3(BJ)": 75.8, "r²SCAN-D4": 65.2, "LC-ωPBE-D3(BJ)": 90.1, "CCSD(T)": 86.8, "ωB97M-V in C-PCM": 83.8}}, "net_reaction": {"about": "That bond's reaction with the neutral reagent, between separate molecules in the continuum with no explicit water, each at 1 mol/L but for water, which is pure. Against eight measured equilibria, ωB97M-V's net reactions are 28 kJ/mol (109%) too favourable for the four in which HF replaces a borate's OH, and 6 (47%) off on average for the rest. Against the NBS tables (Wagman et al., J. Phys. Chem. Ref. Data 11, Suppl. 2, 1982), ωB97M-V in SMD hydrates a lone HF 14 kJ/mol (43%) too weakly, and a water 4 kJ/mol (16%) too strongly, which by itself makes the side with HF too high.", "smiles": "F + F[Si](F)([SiH3])[SiH3] >> F[Si](F)(F)[SiH3] + [SiH4]", "free_energy_at_25_C_kJ_per_mol": {"ωB97M-V": -158.3, "PBE0-D3(BJ)": -135.7, "r²SCAN-D4": -154.2, "LC-ωPBE-D3(BJ)": -142.3, "CCSD(T)": -155.2, "ωB97M-V in C-PCM": -159.9}, "energy_without_thermal_terms_by_ωB97M-V_kJ_per_mol": -152.3}, "other_saddles_or_held_points": {"about": "These are the structures' own B3LYP-D4 energies, with no thermal terms, above the reactants' complex. None is on the paths above.", "list": [{"between": ["the products' complex", "an intermediate with the bond broken and a new group on the centre"], "is_a_saddle": true, "energy_kJ_per_mol": 44.6, "changing_bonds_ang": ["O–H 1.21", "O–H 1.20", "O–H 1.04"]}, {"between": ["intermediate 3", "an intermediate with the bond broken and a new group on the centre"], "is_a_saddle": true, "energy_kJ_per_mol": 65.7, "changing_bonds_ang": ["Si–Si 3.51", "F–H 1.18", "O–H 1.17"]}]}, "starts_in_the_search": 7467, "doubts": ["Some of these results are doubtful; see the notes after them."], "series": ["Si–SiH₃, with F or SiH₃ on the centre, in which what changes is the number of SiH₃ groups on the centre", "Si(SiH₃)–SiH₃, with H or F on the centre, in which what changes is the number of F groups on the centre", "Si(SiH₃)–SiH₃, with OH or F on the centre, in which what changes is the number of F groups on the centre", "MF₂ with two M′H₃ groups, one of which leaves, in which what changes is the elements M and M′", "Si(SiH₃)F₂–SiH₃ with each etchant"], "structures_ang": {"the separate cluster": ["F 0.910 0.989 1.767", "Si 0.670 0.075 0.439", "F 2.112 -0.649 0.212", "Si 0.292 1.518 -1.384", "Si -0.909 -1.588 0.980", "H 1.452 2.432 -1.536", "H -0.944 2.298 -1.127", "H 0.124 0.700 -2.611", "H -2.196 -0.929 1.316", "H -0.420 -2.374 2.141", "H -1.090 -2.474 -0.197"], "the reactants' complex": ["F 2.337 0.869 1.430", "Si 1.115 1.889 1.062", "F 1.967 3.305 1.003", "Si -0.343 2.153 2.880", "Si 0.358 1.567 -1.136", "F -0.134 -0.214 1.173", "F 3.475 -1.752 -0.474", "F -2.386 -0.648 0.808", "O -2.542 -1.251 -1.851", "O 1.171 -2.241 0.085", "O -0.235 -2.696 -2.192", "H -1.748 2.062 2.410", "H -0.154 3.483 3.522", "H -0.093 1.102 3.898", "H -1.126 1.556 -1.151", "H 0.868 0.287 -1.683", "H 0.822 2.675 -2.016", "H 2.503 -1.937 -0.240", "H -1.386 -0.441 0.983", "H -2.488 -0.402 -2.318", "H -2.539 -1.010 -0.899", "H 0.661 -2.413 -0.751", "H 0.716 -1.474 0.515", "H 0.244 -2.310 -2.942", "H -1.063 -2.158 -2.115"], "held point 1": ["F -2.555 3.247 0.559", "Si -1.870 1.771 0.419", "F -1.203 1.551 1.904", "Si -0.101 1.985 -1.122", "Si -3.618 0.206 0.228", "F 3.866 -0.129 -0.458", "F -1.370 -0.799 -1.554", "F 3.030 0.486 1.576", "O 2.494 -2.167 -1.439", "O 0.126 -2.033 -0.145", "O 0.702 -0.672 2.119", "H 0.540 3.303 -0.865", "H 0.901 0.915 -0.929", "H -0.637 1.974 -2.504", "H -4.712 0.671 1.125", "H -3.167 -1.130 0.679", "H -4.129 0.162 -1.162", "H 3.450 0.186 0.562", "H -0.721 -1.327 -0.942", "H 2.988 -2.972 -1.223", "H 3.043 -1.423 -1.083", "H 0.313 -1.526 0.692", "H 1.003 -2.109 -0.609", "H 1.563 -0.220 1.935", "H 0.064 0.050 2.235"], "intermediate 1": ["F -1.298 0.553 -2.926", "Si -1.210 -0.310 -1.421", "F 0.362 -0.752 -1.796", "Si -2.902 -1.841 -1.999", "Si -1.510 1.718 -0.263", "F 2.697 -1.869 1.420", "F -1.022 -1.231 0.109", "F 2.710 2.007 0.344", "O 0.633 -0.993 2.175", "O 1.208 1.588 2.590", "O 2.792 -0.178 -0.648", "H -2.397 -3.242 -1.927", "H -4.026 -1.739 -1.024", "H -3.477 -1.640 -3.357", "H -1.579 1.590 1.218", "H -0.408 2.670 -0.582", "H -2.777 2.365 -0.710", "H 2.841 -0.839 0.085", "H 1.726 1.838 1.794", "H 0.786 -0.018 2.339", "H 1.754 -1.487 1.779", "H -0.005 -1.051 1.422", "H 0.421 2.153 2.568", "H 2.741 1.069 -0.092", "H 1.940 -0.362 -1.097"], "held point 2": ["F 0.440 -1.372 -1.919", "Si -0.865 -2.210 -1.502", "F -0.643 -3.604 -2.286", "Si -2.930 -1.280 -2.042", "Si -1.326 1.344 -0.187", "F 2.201 -1.593 1.071", "F -0.683 -2.633 0.033", "F 2.640 2.357 0.664", "O 0.292 -0.549 2.006", "O 1.421 1.668 3.044", "O 2.609 0.353 -0.689", "H -3.572 -2.195 -3.024", "H -3.750 -1.208 -0.814", "H -2.726 0.045 -2.664", "H -2.757 1.826 -0.388", "H -0.863 2.487 0.713", "H -0.743 1.874 -1.490", "H 2.520 -0.417 -0.072", "H 1.855 2.007 2.232", "H 0.651 0.266 2.456", "H 1.316 -1.142 1.496", "H -0.281 -0.191 1.262", "H 0.764 2.342 3.275", "H 2.609 1.519 0.081", "H 1.820 0.307 -1.255"], "intermediate 2": ["F 2.010 2.286 2.209", "Si 1.242 0.891 1.958", "F 1.418 0.195 3.419", "Si 2.209 -0.512 0.376", "Si -1.452 -2.194 0.948", "F -0.327 1.222 1.977", "F 2.593 3.364 -1.181", "F 0.929 1.945 -0.256", "O -2.918 0.661 0.214", "O -1.101 1.217 -1.481", "O -0.821 -1.155 -2.504", "H 2.736 -1.720 1.058", "H 3.347 0.230 -0.220", "H 1.239 -0.899 -0.664", "H -0.845 -2.832 -0.313", "H -0.118 -1.986 1.665", "H -1.824 -3.511 1.623", "H 1.895 2.767 -0.794", "H -0.865 -1.762 -1.737", "H -2.595 -0.257 0.511", "H -3.766 0.497 -0.230", "H -0.256 1.514 -0.976", "H -1.857 1.048 -0.790", "H 0.050 -1.321 -2.900", "H -0.923 0.310 -1.910"], "saddle 1": ["F 2.129 1.411 -1.216", "Si 0.801 0.755 -1.872", "F 0.705 -0.649 -1.105", "Si -0.944 2.285 -1.821", "Si 2.421 -1.013 2.257", "F -1.327 -0.340 -2.946", "F 1.332 0.400 -3.352", "F -2.632 -1.312 -1.338", "O -0.271 -2.567 1.718", "O -1.795 -0.812 1.035", "O -0.117 1.290 1.002", "H -2.117 1.744 -1.106", "H -1.298 2.631 -3.219", "H -0.462 3.514 -1.141", "H 3.592 -1.150 1.299", "H 2.249 0.503 2.142", "H 3.189 -1.023 3.568", "H -0.381 2.095 1.473", "H -2.121 -0.985 0.101", "H 0.677 -2.082 1.921", "H 0.701 0.992 1.447", "H -0.106 -3.164 0.967", "H -1.029 -1.722 1.361", "H -1.960 -0.814 -2.179", "H -1.235 0.012 1.005"], "the products' complex": ["F 2.733 0.627 1.120", "Si 1.287 0.979 0.282", "F 0.596 -0.385 0.904", "Si 1.207 3.072 1.336", "Si -2.330 0.314 2.283", "F 1.326 -3.404 -1.861", "F -0.161 1.287 -0.606", "F 2.060 0.677 -1.150", "O -0.818 -2.643 -0.182", "O 1.097 -1.271 -2.967", "O -1.393 -0.679 -2.111", "H 0.003 3.875 1.000", "H 2.409 3.864 0.954", "H 1.248 2.892 2.813", "H -3.592 0.617 3.007", "H -1.421 1.479 2.398", "H -1.698 -0.880 2.894", "H -0.092 -3.055 -0.691", "H 0.145 -1.034 -2.777", "H 1.603 -0.606 -2.461", "H -0.372 -1.961 0.350", "H 1.264 -2.498 -2.343", "H -1.365 -1.413 -1.454", "H -1.096 0.097 -1.594", "H -2.641 0.050 0.859"], "saddle 2": ["F 0.616 -0.140 1.828", "Si 0.216 -0.921 0.308", "F -0.396 -1.382 -1.279", "Si -1.493 -2.182 1.372", "Si 2.051 -2.434 0.300", "F 0.951 0.390 -0.462", "F -1.506 0.497 0.270", "F -0.208 2.758 -2.480", "O 1.161 2.524 1.733", "O -0.451 0.472 -3.192", "O -0.881 2.755 0.102", "H -1.009 -3.542 1.783", "H -2.690 -2.445 0.517", "H -2.014 -1.567 2.631", "H 1.723 -3.718 -0.395", "H 3.298 -1.934 -0.363", "H 2.471 -2.834 1.680", "H -0.567 2.873 -0.829", "H -1.300 0.338 -3.642", "H 1.021 2.900 2.616", "H 1.045 1.553 1.840", "H -0.320 1.775 -2.772", "H -0.430 -0.186 -2.451", "H -0.074 2.808 0.705", "H -1.211 1.642 0.178"], "intermediate 3": ["F -0.014 -0.553 1.265", "Si -1.062 -0.720 -0.149", "F -2.091 -1.747 0.778", "Si -2.560 -0.771 -2.043", "Si 0.305 -2.524 -1.001", "F 0.059 0.447 -0.983", "F -1.915 0.686 0.478", "F 3.262 1.612 1.206", "O -0.736 2.615 1.850", "O 1.088 2.453 0.117", "O 2.552 -0.602 1.657", "H -2.133 0.034 -3.237", "H -3.969 -0.315 -1.784", "H -2.731 -2.157 -2.596", "H -0.248 -3.904 -0.782", "H 0.476 -2.444 -2.491", "H 1.717 -2.616 -0.487", "H 2.973 0.599 1.406", "H 1.957 2.180 0.540", "H -1.280 1.902 1.430", "H -1.276 3.420 1.807", "H 0.720 1.638 -0.370", "H 0.393 2.626 0.875", "H 2.943 -1.235 1.032", "H 1.570 -0.622 1.483"], "saddle 3": ["F 1.294 0.414 -1.260", "Si 0.128 1.655 -1.199", "F -0.948 0.525 -1.999", "Si -1.736 2.872 -0.453", "Si -0.120 0.512 1.677", "F -0.758 -3.202 -0.737", "F 1.239 2.584 -0.310", "F 0.535 2.363 -2.650", "O -2.044 -1.253 -0.444", "O 1.525 -2.135 -0.807", "O 2.441 -2.154 1.556", "H -1.459 3.671 0.773", "H -2.247 3.858 -1.466", "H -2.889 1.981 -0.145", "H -0.645 -0.598 2.586", "H 1.366 0.291 1.931", "H -0.336 1.679 2.619", "H -1.396 -2.293 -0.591", "H 1.374 -1.171 -1.016", "H 1.927 -2.173 0.152", "H -1.600 -0.751 0.292", "H 0.619 -2.597 -0.791", "H -1.813 -0.675 -1.213", "H 3.411 -2.111 1.588", "H 2.135 -1.293 1.908"]}, "notes_on_the_results": {"doubts": ["The highest point of the climb is held point 2, and no saddle, so the barrier is only a rough one."]}, "run_times": ["search by a learned potential (OrbMol-v2) plus a model of solvation (25 atoms): 736 s on 32 vCPUs (AMD EPYC).", "convergence of saddles, with the descents to their ends, by B3LYP-D4 in C-PCM water, in PySCF, 7 runs (25 atoms): 527 to 1,414 s each on 8 vCPUs (AMD EPYC).", "relaxation of the lowest candidates by B3LYP-D4 in C-PCM water, in PySCF, 7 runs (25 atoms): 78 to 1,071 s each on 8 vCPUs (AMD EPYC).", "vibrations by B3LYP-D4 in C-PCM water, in PySCF, 10 runs (25 atoms): 624 to 922 s each on 16 vCPUs (AMD EPYC, Intel Xeon).", "def2-TZVPD single points in PySCF, in four functionals in SMD water, and in ωB97M-V also in C-PCM and a vacuum, 17 runs (2 to 25 atoms): 11 to 1,237 s each on 4 vCPUs (AMD EPYC, Intel Xeon).", "search by a learned potential (OrbMol-v2) plus a model of solvation, 3 runs (11 to 14 atoms): 17 to 416 s each on 16 vCPUs (AMD EPYC).", "relaxation of the lowest candidates by B3LYP-D4 in C-PCM water, in PySCF, 9 runs (2 to 14 atoms): 12 to 152 s each on 4 vCPUs (AMD EPYC).", "vibrations by B3LYP-D4 in C-PCM water, in PySCF, 6 runs (2 to 14 atoms): 7 to 282 s each on 4 vCPUs (AMD EPYC, Intel Xeon).", "search by a learned potential (OrbMol-v2) plus a model of solvation, 3 runs (2 to 8 atoms): 11 to 22 s each on 4 vCPUs (AMD EPYC)."]}